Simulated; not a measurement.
{"step": "Rh(acac)(cod)* → Rh(CH3C(O)CHC(CH2)O)(cod)* + H*", "covered_by": "O*, 14 in the cell, or 7.9 a nm²", "abbreviations": {"acac": "acetylacetonate, C5H7O2", "cod": "1,5-cyclooctadiene, C8H12"}, "face": "Rh(211)", "about": "Part of a network of reactions for the thermal atomic layer deposition of Rh on itself. The slab was cut from the crystal at rev-vdW-DF2's lattice (a = 3.811 Å), and is 8.4 Å thick, with its lowest 50% of atoms held. It has (111) terraces three atoms wide, between (100) steps. In rev-vdW-DF2's tests of this slab with Cl, CO and an adatom, a finer k-mesh than the energies' moved an energy of adsorption by up to 0.02 eV (1.3%), a wider cell (where the site was the same) by 0.006 eV (0.4%), and more held layers by 0.03 eV (1.7%), where the percentages are of those energies' mean size. The clean slab has no moment in rev-vdW-DF2, but r²SCAN+rVV10 has a magnetic state that is 2 meV an atom lower, which isn't used.", "method": "Plane-wave PAW DFT in our DFT code. rev-vdW-DF2 made the structures and vibrations, from starts that learned potentials proposed, and r²SCAN+rVV10, optB88-vdW and RPBE are single points on those structures. optB88-vdW is close kin to rev-vdW-DF2, so their agreement shows little. RPBE has no dispersion, so it binds large fragments too weakly, to the slab and to each other. A star marks what is adsorbed. Energies are electronic, with no zero-point energy unless they say so. PET-MAD ran with D3 dispersion. The slab is Rh120, with its lowest 60 atoms held, in a cell of 1.78 nm² by 27.5 Å, with a dipole correction. Its k-mesh is 2×2 shifted for structures and 2×2 shifted for energies, which are extrapolated from a Gaussian smearing of 0.2 eV. Each energy had a search for lower electronic states. rev-vdW-DF2's also tested for a magnet, and the other methods have spin only where it found one. In a bond or a structure the slab's atoms are marked (s) and the layer's (l), and z is from the slab's highest atom under the layer alone. Atoms count as bonded within 1.22 times the sum of their covalent radii plus 0.1 Å, and hollows of different stacking aren't told apart. Wavenumbers are with the slab held still, so by the reduced mass the stretch of a bond to one of its atoms is too low, by up to about half where that atom is much the lighter. The layer is held still too, so the stretch of a heavy atom's bond to one of its light atoms can be several times too low. The layer's copies are spectators, and whatever the equation names is added to them. Every structure has that same count, which stay whole on the slab but are arranged anew, and its energy is taken against the layer alone, as its own search arranged it, which needn't be the lowest way. What is added can squeeze the spectators into the rest of a small cell, which can cost more than on a wide face at this coverage. Only a metal atom that is added, bare or in a complex, may bond to spectators, and not if one of its ligands is their like. Any other bond to one counts as another species, and so as another step. Whether such a layer would form, or last at a process's temperature, isn't tested here. Each reactant and product is at its lowest found, in a cell of its own with the whole layer. But Rh(acac)(cod)* was sought by landing the free molecule, so a lower form may lie behind a barrier. A path may pass through such a form, and the values still count from the given one.", "the_layer_alone_in_rev-vdW-DF2": {"copies_by_their_bonds": {"O to 3 Rh": 13, "O to 2 Rh": 1}}, "search": "The learned potential PET-MAD began 18 scans and 40 guesses with the bonds half made, tried tops in 112 further arrangements of the spectators, and refined the lowest. A further search put DFT's top on the clean face among the spectators. DFT tried only the lowest few paths, and a lower one may exist. Moves between sites, of the spectators too, are taken to be faster than the step.", "known_errors": ["Against 15 barriers of small molecules on Ru, Rh, Ir and NiAl, derived from measurements (three are those of functionals that match molecular beams, one of them RPBE), the mean absolute error was 0.41 eV (46% of the mean size) in rev-vdW-DF2, 0.50 (55%) in r²SCAN+rVV10, 0.35 (39%) in optB88-vdW and 0.16 (18%) in RPBE. On average rev-vdW-DF2 put the 7 from the gas 0.56 eV (77%) too low, the 5 splittings on the surface 0.29 eV (31%) too low and the 3 recombinations 0.28 eV (22%) too high. In rev-vdW-DF2, 29 differences between them of over 0.2 eV (0.87 on average) were 58% off, and 86% had the right sign. So rev-vdW-DF2 missed our pass mark (0.2 eV and 25%, with differences under 50% off and 85% right in sign). RPBE met it. Trends between faces are barely tested. No measured case had a halogen, a precursor or a large ligand, or was on Mo or a silicide.", "In all 26 whole reactions that were checked against tabulated enthalpies (of metal halides, carbonyls and RuO₄), all four methods put the way from the gaseous precursor to the film too far uphill, by a mean 1.6 to 1.9 eV a molecule (47% to 57% of the mean size). Their spread doesn't show this error, and how it's shared among the steps is unknown.", "That check is of clean faces. Among spectators only two values were checked, water's binding among O on Ru and CO's barrier to burning among O on Rh (with 0.44 of a layer, against the measured 0.5), and the mean absolute error was 0.18 eV (20% of the mean size) in rev-vdW-DF2, 0.33 (37%) in r²SCAN+rVV10, 0.18 (21%) in optB88-vdW and 0.27 (30%) in RPBE. These are too few for a pass.", "A lower arrangement may exist. A fragment that is no step's reactant has seldom had such a start.", "Of 161 random states and tops on covered faces, a search twice as long from another seed found one lower by over 0.1 eV for 29 (18%), by 1.12 eV at most, and only a higher one for 25. It found one for 1 of the 2 that had none.", "In 14 random cases with no spin in the narrower cells, VASP's r²SCAN+rVV10 gave the saddles' heights over their two ends within 0.008 eV of this program's on average (1.0% of their mean size), and 0.04 eV at worst."], "outcome": "The top is a saddle that was converged on DFT's forces, with a negative curvature along its mode. DFT relaxations from its two sides gave the structures before and after it. Those could stop at 0.05 eV/Å, so either may be a shelf and no true minimum.", "top_above_the_reactants_eV": {"covered": {"rev-vdW-DF2": 1.4, "r²SCAN+rVV10": 1.46, "optB88-vdW": 1.47, "RPBE": 1.65, "range": "0.25 eV, 17% of their mean size (0.07 eV without RPBE)"}, "clean": {"rev-vdW-DF2": 0.39, "r²SCAN+rVV10": 0.38, "optB88-vdW": 0.5, "RPBE": 0.58}}, "top_above_the_free_molecule_eV": {"covered": {"rev-vdW-DF2": -0.25, "r²SCAN+rVV10": -0.62, "optB88-vdW": -0.54, "RPBE": 2.08, "range": "2.70 eV, 309% of their mean size (0.37 eV without RPBE)", "signs": "differ, but only by RPBE's"}, "clean": {"rev-vdW-DF2": -3.12, "r²SCAN+rVV10": -3.87, "optB88-vdW": -2.96, "RPBE": 0.42}}, "rise_of_the_top_from_the_clean_face_eV": {"rev-vdW-DF2": 2.86, "r²SCAN+rVV10": 3.25, "optB88-vdW": 2.42, "RPBE": 1.66, "range": "1.59 eV, 62% of their mean size (0.83 eV without RPBE)", "signs": "agree"}, "rates": {"about": "By transition-state theory, at kT/h over the highest in free energy of the top and the two sides, with no tunnelling, diffusion or count of equivalent paths. Where two fragments meet, a constant is per site, and is to be multiplied by both coverages. The adsorbate's atoms vibrate harmonically on a rigid slab, with imaginary modes and those under 50 cm⁻¹ raised to that, which understates the entropy of what is loosely bound. They leave out the layer's own vibrations and the entropy of its arrangements. The products apart have no energy here, so no rise to them is counted.", "°C": [200, 300, 400], "forward": {"rev-vdW-DF2_zero_point_change_to_the_top_eV": -0.15, "rev-vdW-DF2_prefactor_over_the_top_at_300_°C_per_s": "4.1e+12", "log10_rate_constant_per_s": {"rev-vdW-DF2": [-0.7, 1.6, 3.3], "r²SCAN+rVV10": [-1.4, 1.1, 2.9], "optB88-vdW": [-1.5, 1.0, 2.8], "RPBE": [-3.4, -0.6, 1.4], "range": [2.7, 2.2, 1.9], "range_without_RPBE": [0.8, 0.6, 0.5]}}, "from_the_gas": {"about": "Of an ideal gas that is trapped at every collision, and then either leaves or takes this step, on 15 sites a nm². It assumes a free way to where the path begins, which may be a ready hole in the layer, so the real chance may be orders of magnitude lower.", "collisions_per_site_and_s_at_10_Pa": [4600.0, 4200.0, 3800.0], "log10_chance_per_collision_if_the_way_in_is_free": {"rev-vdW-DF2": [-3.4, -3.9, -4.2], "r²SCAN+rVV10": [-0.1, -0.7, -1.4], "optB88-vdW": [-0.5, -1.4, -2.1], "RPBE": [-28.2, -24.4, -21.7], "range": [28.1, 23.7, 20.3], "range_without_RPBE": [3.3, 3.2, 2.8]}}}, "in_rev-vdW-DF2": {"apart": {"Rh(acac)(cod)*": "C to 1 Rh"}, "along_the_path": {"before": {"eV_against_the_top_on_the_structures_mesh": -1.22, "parting_C2–H4_Å": 1.1, "bonded": "it lies clear of the slab; Rh to a spectator's O"}, "top": {"eV_against_the_top_on_the_structures_mesh": 0.0, "parting_C2–H4_Å": 1.57, "bonded": "C to 1 Rh; H to 2 Rh; Rh to a spectator's O"}, "after": {"eV_against_the_top_on_the_structures_mesh": -0.53, "parting_C2–H4_Å": 2.88, "bonded": "C to 1 Rh; H to 3 Rh; Rh to a spectator's O"}}, "at_the_top": {"bonds_to_the_slab_Å": {"C2–Rh(s)": [2.29], "H4–Rh(s)": [1.67, 2.0]}, "own_bonds_Å": {"C2–C6": 1.48, "Rh1–O7": 2.05, "C6–O7": 1.29, "C6–C8": 1.41, "C8–C10": 1.4, "C10–C11": 1.5, "Rh1–O15": 2.04, "C10–O15": 1.28, "Rh1–C16": 2.15, "Rh1–C18": 2.13, "C16–C18": 1.41, "C18–C20": 1.52, "C20–C23": 1.54, "Rh1–C26": 2.14, "C23–C26": 1.51, "Rh1–C28": 2.18, "C26–C28": 1.4, "C28–C30": 1.52, "C16–C33": 1.51, "C30–C33": 1.54}, "bader_charge_e": 0.53, "bader_charges_e": {"Rh1": 0.88, "C2": -0.12, "C6": 0.74, "O7": -1.07, "C8": -0.05, "C10": 0.75, "C11": 0.01, "O15": -1.07, "C16": -0.08, "C18": -0.09, "C20": 0.05, "C23": 0.05, "C26": -0.07, "C28": -0.07, "C30": 0.05, "C33": 0.05}, "work_function_eV": {"the_layer_alone": 5.82, "with_it": 4.74}, "wavenumbers_cm-1": "931i 30 42 62 63 77 81 89 91 130 160 172 176 187 197 213 256 263 291 292 334 340 356 375 418 429 454 468 504 522 564 590 607 675 676 688 714 768 789 790 810 815 829 857 864 884 929 954 962 963 981 986 998 1006 1015 1040 1057 1070 1081 1142 1163 1171 1188 1207 1211 1226 1246 1282 1288 1315 1319 1342 1358 1360 1391 1392 1409 1411 1424 1434 1436 1464 1470 1485 1494 1511 1589 2905 2906 2940 2951 2961 2962 2992 2995 2996 2999 3008 3022 3030 3036 3043 3048 3064 3110", "to_the_nearest_spectators_Å": ["Rh1–O(l) 2.27", "H34–O(l) 2.27", "H31–O(l) 2.62"], "structure_Å": "Rh1 0.00 0.00 3.43; C2 -0.83 -4.03 2.26; H3 0.13 -4.43 2.61; H4 -1.39 -3.77 0.81; H5 -1.65 -4.73 2.41; C6 -1.06 -2.65 2.74; O7 0.00 -2.02 3.12; C8 -2.37 -2.15 2.70; H9 -3.14 -2.84 2.36; C10 -2.80 -0.84 2.98; C11 -4.25 -0.47 2.83; H12 -4.62 -0.05 3.78; H13 -4.86 -1.33 2.54; H14 -4.34 0.32 2.07; O15 -2.03 0.13 3.33; C16 0.05 2.15 3.39; H17 -0.89 2.44 2.90; C18 -0.05 1.70 4.72; H19 -1.06 1.66 5.15; C20 1.10 1.71 5.71; H21 0.71 1.93 6.72; H22 1.79 2.53 5.46; C23 1.85 0.36 5.75; H24 2.88 0.50 6.12; H25 1.35 -0.31 6.47; C26 1.87 -0.34 4.41; H27 1.97 -1.43 4.45; C28 2.14 0.28 3.18; H29 2.40 -0.38 2.34; C30 2.53 1.74 3.03; H31 3.24 1.84 2.20; H32 3.07 2.06 3.94; C33 1.32 2.65 2.75; H34 1.15 2.70 1.67; H35 1.53 3.69 3.07; Rh(s) 0.05 -4.31 0.15; Rh(s) -2.28 -3.39 -0.94; O(l) 0.02 -0.14 1.17; O(l) 2.26 1.73 -0.06; O(l) 4.25 3.74 0.72"}}, "notes": ["Rh(acac)(cod)* is bound differently on the clean face (Rh to 5 Rh; C to 1 Rh (×4); O to 1 Rh (×2); H to 1 Rh), so the two faces' values are of unlike states.", "The two faces' tops are bound in unlike ways, so their difference includes a change of path.", "In RPBE the reactant lies above the free molecule at this structure, so barriers and rates from that state mean little there."], "doubts": ["Some of these results are doubtful; see the notes after them."], "notes_on_the_results": {"doubts": ["Rh(acac)(cod)*, with the layer, moves an atom of the slab by about 0.78 Å, so it doesn't simply lie on the face as that was cut."]}, "run_times": ["a search for a fragment's layers with the learned potential PET-MAD (160 atoms): 5,590 s on 16 vCPUs (Intel Xeon).", "anneals by molecular dynamics, and relaxations with a learned potential, and not DFT (134 atoms): 45 s on one shared H100.", "relaxations with a learned potential, and not DFT (134 atoms): 1 s on one shared H100.", "rev-vdW-DF2 relaxation of a slab in our DFT code, 4 runs (134 atoms): 206 to 1,100 s each on 16 vCPUs (AMD EPYC, Intel Xeon).", "rev-vdW-DF2 single point on a slab in our DFT code, with a search for lower electronic states, 4 runs (134 to 169 atoms): 84 to 770 s each on 16 vCPUs (AMD EPYC).", "a search for a fragment's poses with the learned potential PET-MAD (155 atoms): 2,779 s on 16 vCPUs (AMD EPYC).", "a search for a step's saddles with the learned potential PET-MAD, 3 runs (155 to 169 atoms): 895 to 3,724 s each on 16 vCPUs (Intel Xeon).", "a search for a fragment's poses among spectators with the learned potential PET-MAD (169 atoms): 3,794 s on 16 vCPUs (Intel Xeon).", "rev-vdW-DF2 search for a saddle and its ends in our DFT code, with the learned potential PET-MAD choosing the steps (169 atoms): 5,401 s on 16 vCPUs (Intel Xeon).", "r²SCAN+rVV10 single point on a slab in our DFT code, with a search for lower electronic states, 2 runs (134 to 169 atoms): 555 to 945 s each on 16 vCPUs (Intel Xeon).", "optB88-vdW single point on a slab in our DFT code, with a search for lower electronic states, 2 runs (134 to 169 atoms): 98 to 176 s each on 16 vCPUs (AMD EPYC).", "RPBE single point on a slab in our DFT code, with a search for lower electronic states, 2 runs (134 to 169 atoms): 69 to 101 s each on 16 vCPUs (AMD EPYC).", "rev-vdW-DF2 force constants of an adsorbate by finite differences in our DFT code, 6 runs (169 atoms): 2,001 to 3,290 s each on 16 vCPUs (AMD EPYC)."]}